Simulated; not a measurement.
{"property": "binding energies and charge levels of a defect pair", "host": "monoclinic HfO₂", "formula": "HfO2", "space_group": "P2_1/c", "defect": "Ba on a site of Hf next to N on a site of O", "symbol": "Ba_Hf–N_O", "method": "The defects' values and the gaps are calculated by DFT, and not measured. The main ones are the hybrid HSE06's, with PBE0's and r²SCAN's beside them where those were obtained. The program is the DFT code, a plane-wave PAW code, at 420 eV, with one mean-value k-point in each supercell. In every functional the cell is held at r²SCAN's lattice, and the host's sites and the distances between them are r²SCAN's. At each charge r²SCAN relaxed many starts in the small cell (sites, bonds made or broken, spins and random moves), and the best of those in the main cell. HSE06 then relaxed the best few at the charges that might be stable, with further starts where a carrier might settle on one atom. PBE0, whose gap is wider, relaxed HSE06's lowest states again. Charged cells have Kumagai and Oba's correction (Phys. Rev. B 89, 195205), by our own code, with the static permittivity. Band edges are the perfect crystal's in the same functional, a hybrid's from a coarse mesh plus r²SCAN's change to a fine one, and they aren't shifted to the measured gap. As a check of the size, r²SCAN's lowest structures were relaxed again in the large cell. There is no spin–orbit coupling, dispersion term or vibrational energy. Each run's spin is collinear and fixed. Open shells with no net spin were tried only on dangling bonds in a covalent crystal, or where some moments had turned over by themselves. Holes on separate anions were mostly tried only with parallel spins, so their net spin is undecided.", "known_error": "Against 60 measured levels of pairs, most of them in Si and none a deep one in an oxide, this method's HSE06 missed by 0.09 eV on average and by at most 0.42, so close levels or spins may be in the wrong order, and 14 of the 60 came out metastable or at or beyond a band's edge. Against 18 measured binding energies HSE06 missed by 0.21 eV on average and by at most 0.74, nearly always binding too strongly. Other functionals' values weren't checked against measurements. Levels in wide-gap oxides and nitrides are probably less sure, since they move with the share of exact exchange. The large cell moved about 95% of r²SCAN's levels and bindings by 0.09 eV or less, though it tends to move a layered host's further. Searching 61 defects again, with three times the random moves, found a lower state in HSE06 for 5 of them, by 0.2 to 0.5 eV, and at 7 of 183 stable charges.", "definitions": "The two parts are nearest neighbours of their kinds of site, except where an atom has left its site and joins them, and an interstitial lies beside its partner or on an atom beside it. A binding energy is the separate parts' energy less the pair's, so it's positive where they attract. At a fixed charge the parts share it in the cheapest way that their counted states allow, which may leave a hole (h⁺) or an electron (e⁻) to the crystal. At a given Fermi level each has its own stable charge, and electrons come and go at that level. A neutral defect is the lowest of its neutral state and its charged ones with their carriers given to the crystal, at the band's edge or self-trapped. Each charge has the lowest sites, shape and spin that were found for it, so a level may join states on unlike sites. Levels are thermodynamic. Stable charges, structures and unlabelled values are HSE06's. A level at or just beyond an edge is of a localised state, and may lie inside the real gap, above all where HSE06's is too narrow. Another functional's values are for the same charges, from its own valence band, and may lie outside its own gap. They're left out where no such state was obtained in it, or its lowest isn't counted. A state isn't counted if a carrier has over 30% of its weight spread on the far half of the atoms, so shallow, hydrogen-like levels are missing, and such a donor or acceptor shows as charged across the gap. Nor is one in which the host breaks down at an extreme charge, by joining its anions with more holes than the parts bring or by further atoms leaving their sites, though most that have a milder charge's shape do count, as do most pairs with v_O at +2. Such states weren't searched in full. A state's energy is its cell's less the perfect cell's, with its electrons exchanged at the valence band's top and no reservoir for its atoms. Its nearest atoms are in Å from its middle. An atom's moment is the spin in its share of the cell, which can be a neighbour's dangling bond's. A small v is a vacancy.", "notes_with_values_in_HSE06_unless_they_name_another_method": ["Some of these results are doubtful; see the notes after them."], "band_gap_eV": {"HSE06": 5.69, "PBE0": 6.45, "r2SCAN": 4.59}, "binding_energies": {"at_fixed_charge": [{"reaction": "Ba_Hf(0) + N_O(+4) → Ba_Hf–N_O(+4)", "binding_eV": {"HSE06": 2.05, "PBE0": 2.06, "r2SCAN": 2.35, "r2SCAN_in_the_large_cell": 2.32}}, {"reaction": "Ba_Hf(0) + N_O(+3) → Ba_Hf–N_O(+3)", "binding_eV": {"HSE06": 3.14, "PBE0": 3.15, "r2SCAN": 3.27, "r2SCAN_in_the_large_cell": 3.25}}, {"reaction": "Ba_Hf(0) + N_O(+2) → Ba_Hf–N_O(+2)", "binding_eV": {"HSE06": 3.09, "PBE0": 3.1, "r2SCAN": 3.07, "r2SCAN_in_the_large_cell": 3.02}}, {"reaction": "Ba_Hf(-2) + N_O(+1) → Ba_Hf–N_O(-1)", "binding_eV": {"HSE06": 2.09, "PBE0": 2.1, "r2SCAN": 2.16, "r2SCAN_in_the_large_cell": 2.18}}, {"reaction": "Ba_Hf(-2) + N_O(-1) → Ba_Hf–N_O(-3)", "binding_eV": {"HSE06": -0.87, "PBE0": -0.88, "r2SCAN": -0.84, "r2SCAN_in_the_large_cell": -0.84}}], "by_fermi_level_in_HSE06": [{"fermi_level": "the host's own trapped hole's", "reaction": "Ba_Hf(+1) + N_O(+6) + 3 e⁻ → Ba_Hf–N_O(+4)", "doubt": "Undecided, since in HSE06 it would move by -0.4 eV with the rearranged states that aren't counted.", "binding_eV": {"HSE06": 0.9}}, {"fermi_level": "mid-gap", "reaction": "Ba_Hf(-2) + N_O(-1) → Ba_Hf–N_O(-1) + 2 e⁻", "binding_eV": {"HSE06": -0.27}}, {"fermi_level": "the conduction band's bottom", "reaction": "Ba_Hf(-2) + N_O(-1) → Ba_Hf–N_O(-3)", "binding_eV": {"HSE06": -0.87}}], "between_neutral_defects_in_HSE06": {"binding_eV": {"HSE06": 2.64}, "with_their_carriers_in_the_crystal": []}, "further_apart_in_r2SCAN": {"charge": -3, "about": "Some pairings beyond nearest neighbours, on the nearest pair's kinds of site, each relaxed once at its spin, with no search. A negative energy means that it's bound more strongly.", "pairings": [{"sites_apart_Å": 3.84, "energy_above_the_nearest_pair_eV": {"r2SCAN": -0.52}}, {"sites_apart_Å": 4.02, "energy_above_the_nearest_pair_eV": {"r2SCAN": -0.42}}, {"sites_apart_Å": 4.24, "energy_above_the_nearest_pair_eV": {"r2SCAN": -0.44}}, {"sites_apart_Å": 4.36, "energy_above_the_nearest_pair_eV": {"r2SCAN": -0.47}}, {"sites_apart_Å": 4.45, "energy_above_the_nearest_pair_eV": {"r2SCAN": -0.38}}, {"sites_apart_Å": 4.49, "energy_above_the_nearest_pair_eV": {"r2SCAN": -0.16}}, {"sites_apart_Å": 4.6, "energy_above_the_nearest_pair_eV": {"r2SCAN": -0.43}}, {"sites_apart_Å": 4.92, "energy_above_the_nearest_pair_eV": {"r2SCAN": -0.56}}]}}, "stable_charges_in_HSE06": [4, 3, 2, -1, -3], "charge_transition_levels": [{"transition": "(+4/+3)", "above_valence_band_eV": {"HSE06": 0.22, "PBE0": 0.61, "r2SCAN": -0.4, "r2SCAN_in_the_large_cell": -0.41}, "below_conduction_band_in_HSE06_eV": 5.47}, {"transition": "(+3/+2)", "above_valence_band_eV": {"HSE06": 1.26, "PBE0": 1.63, "r2SCAN": 0.55, "r2SCAN_in_the_large_cell": 0.56}, "below_conduction_band_in_HSE06_eV": 4.43}, {"transition": "(+2/-1)", "above_valence_band_eV": {"HSE06": 1.99, "PBE0": 2.37, "r2SCAN": 1.19, "r2SCAN_in_the_large_cell": 1.18}, "below_conduction_band_in_HSE06_eV": 3.7}, {"transition": "(-1/-3)", "above_valence_band_eV": {"HSE06": 3.14, "PBE0": 3.54, "r2SCAN": 2.35, "r2SCAN_in_the_large_cell": 2.37}, "below_conduction_band_in_HSE06_eV": 2.54}], "levels_of_metastable_charges_between": [{"transition": "(+2/+1)", "above_valence_band_eV": {"HSE06": 2.03, "PBE0": 2.41, "r2SCAN": 1.25, "r2SCAN_in_the_large_cell": 1.2}, "below_conduction_band_in_HSE06_eV": 3.66}, {"transition": "(+1/0)", "above_valence_band_eV": {"HSE06": 1.99, "PBE0": 2.37, "r2SCAN": 1.14, "r2SCAN_in_the_large_cell": 1.16}, "below_conduction_band_in_HSE06_eV": 3.7}, {"transition": "(0/-1)", "above_valence_band_eV": {"HSE06": 1.94, "PBE0": 2.33, "r2SCAN": 1.2, "r2SCAN_in_the_large_cell": 1.2}, "below_conduction_band_in_HSE06_eV": 3.75}, {"transition": "(-1/-2)", "above_valence_band_eV": {"HSE06": 3.49, "r2SCAN": 2.61}, "below_conduction_band_in_HSE06_eV": 2.2}, {"transition": "(-2/-3)", "above_valence_band_eV": {"HSE06": 2.8, "r2SCAN": 2.09}, "below_conduction_band_in_HSE06_eV": 2.88}], "parts_alone": {"Ba_Hf": {"stable_charges_in_HSE06": [1, 0, -2], "charge_transition_levels": [{"transition": "(+1/0)", "above_valence_band_eV": {"HSE06": 0.71, "r2SCAN": 0.14}, "below_conduction_band_in_HSE06_eV": 4.97}, {"transition": "(0/-2)", "above_valence_band_eV": {"HSE06": 1.57, "PBE0": 1.95, "r2SCAN": 0.79, "r2SCAN_in_the_large_cell": 0.81}, "below_conduction_band_in_HSE06_eV": 4.12}], "levels_of_metastable_charges_between": [{"transition": "(0/-1)", "above_valence_band_eV": {"HSE06": 1.62, "PBE0": 2.01, "r2SCAN": 0.71, "r2SCAN_in_the_large_cell": 0.7}, "below_conduction_band_in_HSE06_eV": 4.06}, {"transition": "(-1/-2)", "above_valence_band_eV": {"HSE06": 1.51, "PBE0": 1.89, "r2SCAN": 0.88, "r2SCAN_in_the_large_cell": 0.92}, "below_conduction_band_in_HSE06_eV": 4.18}]}, "N_O": {"stable_charges_in_HSE06": [6, 5, 4, 2, -1], "charge_transition_levels": [{"transition": "(+6/+5)", "above_valence_band_eV": {"HSE06": 0.22, "PBE0": 0.6, "r2SCAN": -0.72, "r2SCAN_in_the_large_cell": -0.7}, "below_conduction_band_in_HSE06_eV": 5.47}, {"transition": "(+5/+4)", "above_valence_band_eV": {"HSE06": 0.53, "PBE0": 0.91, "r2SCAN": -0.15, "r2SCAN_in_the_large_cell": -0.15}, "below_conduction_band_in_HSE06_eV": 5.15}, {"transition": "(+4/+2)", "above_valence_band_eV": {"HSE06": 1.26, "PBE0": 1.64, "r2SCAN": 0.43, "r2SCAN_in_the_large_cell": 0.42}, "below_conduction_band_in_HSE06_eV": 4.43}, {"transition": "(+2/-1)", "above_valence_band_eV": {"HSE06": 1.71, "PBE0": 2.1, "r2SCAN": 0.93, "r2SCAN_in_the_large_cell": 0.94}, "below_conduction_band_in_HSE06_eV": 3.97}], "levels_of_metastable_charges_between": [{"transition": "(+4/+3)", "above_valence_band_eV": {"HSE06": 1.31, "PBE0": 1.7, "r2SCAN": 0.51, "r2SCAN_in_the_large_cell": 0.51}, "below_conduction_band_in_HSE06_eV": 4.37}, {"transition": "(+3/+2)", "above_valence_band_eV": {"HSE06": 1.21, "PBE0": 1.58, "r2SCAN": 0.35, "r2SCAN_in_the_large_cell": 0.33}, "below_conduction_band_in_HSE06_eV": 4.48}, {"transition": "(+2/+1)", "above_valence_band_eV": {"HSE06": 1.81, "PBE0": 2.2, "r2SCAN": 1.09, "r2SCAN_in_the_large_cell": 1.09}, "below_conduction_band_in_HSE06_eV": 3.87}, {"transition": "(+1/0)", "above_valence_band_eV": {"HSE06": 1.75, "PBE0": 2.12, "r2SCAN": 0.8, "r2SCAN_in_the_large_cell": 0.82}, "below_conduction_band_in_HSE06_eV": 3.94}, {"transition": "(0/-1)", "above_valence_band_eV": {"HSE06": 1.58, "PBE0": 1.98, "r2SCAN": 0.89, "r2SCAN_in_the_large_cell": 0.9}, "below_conduction_band_in_HSE06_eV": 4.11}]}}, "states": [{"method": "HSE06", "charge": 4, "stable_for_fermi_levels_eV": [0.0, 0.22], "net_spin_μB": 1, "structure": "One Ba lies 0.87 Å from a 7-fold site of Hf, with 9 O at 2.35 to 3.25 Å and 1 N at 2.80 Å. One N lies between the sites, with 2 O at 1.23 to 1.25 Å, 2 Hf at 2.25 to 2.92 Å and 1 Ba at 2.80 Å. A 3-fold site of O is empty, 1.42 Å from the Ba and 3.12 Å from the N. Those two atoms are 2.80 Å apart. Its largest moments, in μB, are 0.74 on O and 0.19 on O.", "energy_eV": {"HSE06": 9954.946}, "of_which_Kumagai_Oba_correction_eV": 1.359, "nearest_atoms": ["Ba -0.52 -0.70 -0.59", "N -0.23 1.79 0.66", "O 0.19 1.69 -0.49", "O 0.06 0.84 1.44", "O 2.78 -1.57 0.69", "Hf -1.59 2.30 2.38", "O -2.06 -1.75 -2.02", "Hf 2.08 -2.84 -0.92", "Hf 1.74 -0.46 2.03", "O -2.55 1.18 0.79", "O -2.20 -1.71 0.89", "O 1.04 -1.78 -2.45", "O 0.24 3.30 2.61", "O 0.29 -1.78 2.37", "O 0.13 -3.48 -0.94", "O 0.81 4.12 -0.05", "O -2.09 3.73 0.88", "O -1.97 1.07 -2.04", "O 2.54 1.13 0.65", "Hf 2.15 2.72 -0.76", "O -4.14 -1.75 -2.65"]}, {"method": "HSE06", "charge": 3, "stable_for_fermi_levels_eV": [0.22, 1.26], "net_spin_μB": 0, "structure": "One Ba lies 0.95 Å from a 7-fold site of Hf, with 9 O at 2.27 to 3.18 Å and 1 N at 2.81 Å. One N lies between the sites, with 2 O at 1.23 to 1.25 Å, 2 Hf at 2.26 to 2.91 Å and 1 Ba at 2.81 Å. A 3-fold site of O is empty, 1.26 Å from the Ba and 3.15 Å from the N. Those two atoms are 2.81 Å apart.", "energy_eV": {"HSE06": 9955.167}, "of_which_Kumagai_Oba_correction_eV": 0.797, "nearest_atoms": ["Ba -0.43 -0.74 -0.52", "N -0.28 1.82 0.62", "O 0.14 1.69 -0.53", "O 0.04 0.92 1.43", "O 2.75 -1.57 0.67", "Hf -1.63 2.31 2.36", "O -1.88 -1.70 -1.98", "Hf 2.07 -2.85 -0.95", "O -2.59 1.19 0.78", "Hf 1.71 -0.45 2.01", "O -2.23 -1.69 0.85", "O 0.21 3.32 2.59", "O 1.05 -1.80 -2.49", "O 0.25 -1.75 2.32", "O 0.77 4.12 -0.08", "O 0.13 -3.51 -0.97", "O -2.14 3.74 0.86", "O 2.49 1.12 0.62", "O -2.05 1.07 -2.04", "Hf 2.10 2.72 -0.79"], "next_state_found": {"method": "HSE06", "higher_by_eV": {"HSE06": 0.84}, "net_spin_μB": 2, "structure": "One Ba lies 0.79 Å from a 7-fold site of Hf, with 9 O at 2.37 to 3.30 Å and 1 N at 2.84 Å. One N lies between the sites, with 2 O at 1.33 to 1.35 Å, 2 Hf at 2.27 to 2.67 Å and 1 Ba at 2.84 Å. A 3-fold site of O is empty, 1.48 Å from the Ba and 3.16 Å from the N. Those two atoms are 2.84 Å apart. Its largest moments, in μB, are 0.71 on O, 0.62 on N, 0.22 on O, 0.15 on O and 0.14 on O."}}, {"method": "HSE06", "charge": 2, "stable_for_fermi_levels_eV": [1.26, 1.99], "net_spin_μB": 1, "structure": "One Ba lies 0.89 Å from a 7-fold site of Hf, with 9 O at 2.29 to 3.15 Å and 1 N at 2.84 Å. One N lies between the sites, with 2 O at 1.33 to 1.35 Å, 2 Hf at 2.26 to 2.67 Å and 1 Ba at 2.84 Å. A 3-fold site of O is empty, 1.31 Å from the Ba and 3.19 Å from the N. Those two atoms are 2.84 Å apart. Its largest moments, in μB, are 0.61 on N, 0.14 on O and 0.14 on O.", "energy_eV": {"HSE06": 9956.423}, "of_which_Kumagai_Oba_correction_eV": 0.338, "nearest_atoms": ["Ba -0.51 -0.73 -0.50", "N -0.16 1.87 0.58", "O 0.17 1.61 -0.67", "O -0.02 0.83 1.43", "O 2.67 -1.60 0.70", "Hf -1.60 2.21 2.29", "O -1.93 -1.76 -1.97", "Hf 2.01 -2.89 -0.92", "Hf 1.62 -0.45 2.02", "O -2.29 -1.76 0.87", "O 1.00 -1.85 -2.47", "O 0.17 3.30 2.64", "O 0.75 4.14 -0.10", "O 0.20 -1.83 2.36", "O -2.69 1.12 0.78", "O 0.09 -3.57 -0.96", "Hf 2.02 2.65 -0.76", "O -2.17 3.68 0.86", "O 2.49 1.07 0.65", "O -2.13 1.01 -2.04"], "next_state_found": {"method": "HSE06", "higher_by_eV": {"HSE06": 0.07}, "net_spin_μB": 1, "structure": "One Ba lies 0.55 Å from a 7-fold site of Hf, with 8 O at 2.34 to 3.21 Å and 1 N at 3.18 Å. One N lies between the sites, with 2 O at 1.33 to 1.35 Å, 2 Hf at 2.42 to 2.62 Å and 1 Ba at 3.18 Å. A 3-fold site of O is empty, 1.53 Å from the Ba and 2.16 Å from the N. Those two atoms are 3.18 Å apart. Its largest moments, in μB, are 0.64 on N, 0.17 on O and 0.11 on O."}}, {"method": "HSE06", "charge": 1, "stable_for_fermi_levels_eV": null, "net_spin_μB": 0, "structure": "One Ba lies 0.54 Å from a 7-fold site of Hf, with 8 O at 2.35 to 3.37 Å and 1 N at 3.01 Å. One N lies between the sites, with 2 O at 1.44 to 1.46 Å, 2 Hf at 2.21 to 2.51 Å and 1 Ba at 3.01 Å. A 3-fold site of O is empty, 1.54 Å from the Ba and 2.14 Å from the N. Those two atoms are 3.01 Å apart.", "energy_eV": {"HSE06": 9958.449}, "of_which_Kumagai_Oba_correction_eV": 0.087}, {"method": "HSE06", "charge": 0, "stable_for_fermi_levels_eV": null, "net_spin_μB": 1, "structure": "One O lies between the sites, with 1 N at 1.34 Å, 3 Hf at 2.25 to 2.77 Å, 5 O at 2.50 to 2.86 Å and 1 Ba at 2.57 Å. One Ba lies 0.43 Å from a 7-fold site of Hf, with 8 O at 2.34 to 2.94 Å and 1 N at 3.37 Å. One N lies on a 3-fold site of O, with 1 O at 1.34 Å and 3 Hf at 2.18 to 2.45 Å. A 3-fold site of O is empty, 1.37 Å from the O, 1.67 Å from the Ba and 2.53 Å from the N. Its largest moments, in μB, are 0.66 on N and 0.23 on O.", "energy_eV": {"HSE06": 9960.439}, "of_which_Kumagai_Oba_correction_eV": 0}, {"method": "HSE06", "charge": -1, "stable_for_fermi_levels_eV": [1.99, 3.14], "net_spin_μB": 0, "structure": "One Ba lies 0.60 Å from a 7-fold site of Hf, with 8 O at 2.35 to 3.35 Å and 1 N at 2.67 Å. One N lies between the sites, with 1 O at 1.48 Å, 3 Hf at 2.06 to 2.50 Å and 1 Ba at 2.67 Å. A 3-fold site of O is empty, 1.50 Å from the Ba and 1.23 Å from the N. Those two atoms are 2.67 Å apart.", "energy_eV": {"HSE06": 9962.38}, "of_which_Kumagai_Oba_correction_eV": 0.092, "nearest_atoms": ["Ba 1.22 0.54 0.36", "N -1.21 -0.34 -0.33", "O -2.45 -0.53 -1.11", "Hf -1.22 -1.98 0.92", "Hf -0.76 0.51 -2.20", "O 0.53 2.71 0.96", "O 2.55 -0.79 1.86", "Hf -3.30 0.89 0.25", "O 0.90 1.51 -1.96", "O 2.93 -0.83 -1.00", "O -1.85 2.13 -0.81", "O -0.33 -0.97 2.49", "O -2.81 -0.67 1.75", "O 2.88 1.98 1.99", "O 0.63 -2.71 0.93", "O 0.42 -1.09 -2.65", "O 3.34 2.04 -0.84", "O -1.89 -3.15 -0.71"], "next_state_found": {"method": "HSE06", "higher_by_eV": {"HSE06": 0.56}, "net_spin_μB": 0, "structure": "One N lies 0.87 Å from a 4-fold site of O, with 1 O at 1.50 Å, 3 Hf at 2.07 to 2.37 Å and 1 Ba at 2.54 Å. One Ba lies 0.36 Å from a 7-fold site of Hf, with 7 O at 2.34 to 3.31 Å and 1 N at 2.54 Å. Those two atoms are 2.54 Å apart."}}, {"method": "HSE06", "charge": -2, "stable_for_fermi_levels_eV": null, "net_spin_μB": 1, "structure": "One Ba lies on a 7-fold site of Hf, with 6 O at 2.33 to 2.57 Å and 1 N at 2.48 Å. One N lies on a 4-fold site of O, with 3 Hf at 2.16 to 2.22 Å, 1 Ba at 2.48 Å and 5 O at 2.57 to 2.78 Å. Those two atoms are 2.48 Å apart. Its largest moments, in μB, are 0.81 on N.", "energy_eV": {"HSE06": 9965.866}, "of_which_Kumagai_Oba_correction_eV": 0.399}, {"method": "HSE06", "charge": -3, "stable_for_fermi_levels_eV": [3.14, 5.69], "net_spin_μB": 0, "structure": "One Ba lies on a 7-fold site of Hf, with 6 O at 2.34 to 2.61 Å and 1 N at 2.51 Å. One N lies on a 4-fold site of O, with 3 Hf at 2.01 to 2.11 Å, 2 O at 2.50 to 2.52 Å and 1 Ba at 2.51 Å. Those two atoms are 2.51 Å apart.", "energy_eV": {"HSE06": 9968.669}, "of_which_Kumagai_Oba_correction_eV": 0.875, "nearest_atoms": ["Ba 0.70 0.79 -0.68", "N -0.70 -0.79 0.68", "Hf 0.11 -2.06 2.02", "Hf -2.03 0.47 1.58", "Hf -1.67 -1.66 -0.98", "O 2.79 -0.14 -0.20", "O 1.75 2.83 -1.31", "O -0.27 -0.74 -2.25", "O -2.91 -0.15 -0.30", "O -1.02 -3.27 0.37", "O 1.44 1.63 1.60", "O -0.66 2.12 -2.39", "O -1.13 2.20 0.54", "O -0.93 -0.53 3.31"], "next_state_found": {"method": "HSE06", "higher_by_eV": {"HSE06": 0.03}, "net_spin_μB": 0, "structure": "One Ba lies on a 7-fold site of Hf, with 6 O at 2.35 to 2.57 Å and 1 N at 2.57 Å. One N lies on a 4-fold site of O, with 3 Hf at 2.05 to 2.11 Å, 1 Ba at 2.57 Å and 2 O at 2.60 to 2.61 Å. Those two atoms are 2.57 Å apart."}}, {"method": "HSE06", "charge": -4, "stable_for_fermi_levels_eV": null, "net_spin_μB": 1, "structure": "One Ba lies 0.42 Å from a 7-fold site of Hf, with 7 O at 2.38 to 3.27 Å and 1 N at 2.49 Å. One N lies 0.95 Å from a 3-fold site of O, with 3 Hf at 1.96 to 2.31 Å, 1 O at 2.47 Å and 1 Ba at 2.49 Å. Those two atoms are 2.49 Å apart. Of the host's other atoms, these have drawn apart: Hf–O from 2.16 to 3.23 Å. Its largest moments, in μB, are 0.29 on Hf and 0.23 on Hf.", "energy_eV": {"HSE06": 9975.464}, "of_which_Kumagai_Oba_correction_eV": 1.438}], "search": {"charges_tried": [-5, -4, -3, -2, -1, 0, 1, 2, 3, 4, 5], "r2SCAN_relaxations_in_the_small_cell": 711, "r2SCAN_relaxations_in_the_main_cell": 85, "HSE06_relaxations": 47}, "host_crystal": {"lattice": "relaxed in r²SCAN", "primitive_cell_Å": ["5.1140 0.0000 -0.0063", "0.0000 5.1815 0.0000", "-0.8642 0.0000 5.2243"], "atoms_Å": ["Hf 0.8923 0.2168 1.5230", "Hf 3.3574 4.9648 3.6950", "Hf 3.7896 2.8075 1.0828", "Hf 0.4602 2.3740 4.1351", "O -0.1845 3.8465 2.7241", "O 4.4343 1.3350 2.4938", "O 4.0022 1.2557 5.1060", "O 0.2476 3.9258 0.1120", "O 1.6318 0.8613 3.4243", "O 2.6180 4.3202 1.7937", "O 2.1859 3.4521 4.4058", "O 2.0639 1.7294 0.8121"], "static_permittivity_in_r2SCAN_xx_yy_zz": [19.8, 18.3, 15.0], "supercells": {"small": {"atoms": 96, "nearest_image_Å": 10.6}, "main": {"atoms": 144, "nearest_image_Å": 12.4, "matrix": [[-1, 2, -1], [1, 2, 1], [2, -1, -1]], "k_point": [0.23, -0.23, -0.208]}, "large": {"atoms": 288, "nearest_image_Å": 15.9}}}, "notes_on_the_results": {"notes_with_values_in_HSE06_unless_they_name_another_method": ["Ba_Hf–N_O(+4) fits a point charge poorly, so its correction may be off by 0.2 eV, by a rough estimate.", "Ba_Hf–N_O(0) has rearranged so that its parts' sites are 3.71 Å apart, against 2.04 Å for the nearest such sites, so its binding and levels aren't those of a plain pair on nearest sites. One on neighbouring sites was 0.08 eV higher.", "Ba_Hf–N_O(0) has more of the host's atoms off their sites than at -3, so its further carriers may be held by the rearranged host as much as by the defect.", "Ba_Hf–N_O(+3) has a state in which atoms of the host have joined or left their sites, which isn't counted, whether the host or a guest holds the further holes. It would lie under the less positive charges for a Fermi level below 1.33 eV. The state that is given lies 0.07 eV above it.", "Ba_Hf–N_O(+4) has a state in which atoms of the host have joined or left their sites, which isn't counted, whether the host or a guest holds the further holes. It would lie under the less positive charges for a Fermi level below 0.52 eV. The state that is given lies 0.29 eV above it.", "Ba_Hf(+1) has more of the host's atoms off their sites than at -2, so its further carriers may be held by the rearranged host as much as by the defect.", "Ba_Hf(+1) wasn't searched in full, and its shape wasn't carried to further charges or to pairs, so a pair's binding against it may be too weak.", "Ba_Hf(0) has more of the host's atoms off their sites than at -2, so its further carriers may be held by the rearranged host as much as by the defect.", "Ba_Hf(+2) has a state in which atoms of the host have joined or left their sites to take the further holes, which isn't counted. It would lie under the less positive charges for a Fermi level below 0.75 eV.", "N_O(+6) has more of the host's atoms off their sites than at -1, so its further carriers may be held by the rearranged host as much as by the defect.", "N_O(+6) has a charge correction of 3.3 eV, so its energy is less sure.", "N_O(+6) fits a point charge poorly, so its correction may be off by 0.2 eV, by a rough estimate.", "N_O(+5) fits a point charge poorly, so its correction may be off by 0.2 eV, by a rough estimate.", "N_O(+3) has more of the host's atoms off their sites than at -1, so its further carriers may be held by the rearranged host as much as by the defect.", "In HSE06 the host traps a hole by itself, 0.10 eV from the band's edge, so a further one that a defect holds no more than 0.05 eV deeper isn't counted."]}, "run_times": ["search of many r²SCAN relaxations, four at a time, in the small cell, 14 runs (96 atoms): 2,524 to 5,314 s each on 16 vCPUs (AMD EPYC).", "r²SCAN relaxation, in the main cell, 94 runs: 79 to 614 s each on 8 vCPUs (AMD EPYC, Intel Xeon).", "HSE06 band edges, in the primitive cell (12 atoms): 17 s on 32 vCPUs (AMD EPYC).", "r²SCAN band edges, in the primitive cell, 2 runs (12 atoms): 8 to 42 s each on 32 vCPUs (AMD EPYC).", "HSE06 relaxation, in the main cell, 48 runs: 7 to 36 s each on one H100.", "r²SCAN relaxation, in the large cell: 94 s on 32 vCPUs (AMD EPYC).", "r²SCAN relaxation, in the large cell, 7 runs: 7 to 20 s each on one H100.", "PBE0 relaxation, in the main cell, 8 runs: 6 to 13 s each on one H100.", "PBE0 band edges, in the primitive cell (12 atoms): 15 s on 32 vCPUs (AMD EPYC)."]}